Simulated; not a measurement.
{"formula": "Li4Ca2MgSi2N6", "space_group": "C2/m", "property": "point defect", "of": {"defect": "Cr on Mg's site"}, "method": {"name": "HSE06 supercell at one k-point, with the atoms held where r²SCAN left them after a search in PBEsol, and corrected for its size", "program": "VASP 6.6.1, with our DFT code for the band gap and the permittivities, and pydefect 0.10.1 for the correction", "known_error": "Twelve levels of V to Ni in five semiconductors, none an oxide or halide, lay 0.2 eV too near the valence band on average and up to 0.75."}, "notes": ["Charges from +4 to −2 were calculated, in a supercell of 90 atoms whose images lie 9.8 Å apart. There, at one mean-value k-point, away from Γ, VASP relaxed 42 defect structures with PBEsol, and then, with r²SCAN, the best at each charge that the defect held. A relaxation stops, often at its first step in the second functional, once it is predicted to gain under 4 meV more in the first or 8 meV in the second, and that gain is counted. One that runs out of steps may have up to 50 meV left. The size correction (after Kumagai and Oba) uses a static permittivity of 10 to 31 by axis.", "Only the nearest neighbours are listed, so longer bonds may be left out.", "The remaining notes are on the crystal's structure and ground state.", "The gap in r²SCAN is typically 20 to 30% too narrow, by our tests."], "caution": "Some of these results are doubtful; see the notes after them.", "values": {"host_band_gap_eV": 4.59, "stable_charges": [3, 1, 0, -1], "further_charges_may_be_stable": true, "transition_levels": [{"charges": "+3/+1", "above_valence_band_eV": 0.14, "below_conduction_band_eV": 4.45}, {"charges": "+1/0", "above_valence_band_eV": 1.16, "below_conduction_band_eV": 3.43}, {"charges": "0/-1", "above_valence_band_eV": 4.58, "below_conduction_band_eV": 0.01}]}, "structure": {"cell": {"a": 5.876, "b": 9.774, "c": 5.597, "beta": 94.88}, "sites": [["Li", "8j", 0.1611, 0.1711, 0.6244], ["Ca", "4g", 0, 0.3221, 0], ["Mg", "2a", 0, 0, 0], ["Si", "4i", 0.3213, 0, 0.3674], ["N", "4i", 0.378, 0, 0.6873], ["N", "8j", 0.1776, 0.1442, 0.2521]], "relaxed_in": "r²SCAN", "starting_structure": "a calculated one from the Materials Project"}, "ground_state": {"method": "r²SCAN", "program": "our DFT code", "energy_above_hull_meV_per_atom": 0, "magnetic_order": "none"}, "notes_on_the_results": {"notes": ["VASP then ran HSE06 on seven of the defect's structures and on the perfect cell, with the atoms held. Those are the states that were stable in r²SCAN or might become so, with any other spin that lay lowest in PBEsol but that neither of the two could hold, and the hybrid hasn't tested any other charge. The valence-band top is the perfect cell's highest level, moved by r²SCAN's step from its k-point to the true top, and the gap of 4.6 eV is HSE06's by our DFT code.", "As the Fermi level rises through the gap, the defect's charge goes from +3 to +1, then 0, then −1. (+3/+1) lies 0.14 eV above the valence-band top and 4.45 eV below the conduction-band bottom. It takes more than one electron at once, but there the charge +2 lies 0.00 eV higher, so near that a negative U isn't shown. (+1/0) lies 1.16 eV above the valence-band top and 3.43 eV below the conduction-band bottom. (0/−1) lies 4.58 eV above the valence-band top and 0.01 eV below the conduction-band bottom.", "Counting from the valence-band top, the study from r²SCAN's energies, in the same gap, has (+3/+2) at 0.53 eV; (+2/+1) at 0.61 eV; (+1/0) at 1.47 eV; (0/−1) at 4.37 eV.", "At a charge of +3, with one unpaired electron and 75% of the atoms' spin on one Cr, it has 5 N at 1.75 to 2.10 Å and 2 Si at 2.67 to 2.74 Å, where Mg had 4 N at 2.19 Å and 2 Si at 2.67 Å, and lies 0.6 Å off the site. At a charge of +1, with three unpaired electrons and 96% of the atoms' spin on one Cr, it has 5 N at 2.11 to 2.32 Å and 2 Si at 2.70 Å, where Mg had 4 N at 2.19 Å and 2 Si at 2.67 Å, and lies 0.4 Å off the site. At a charge of 0, with four unpaired electrons and 96% of the atoms' spin on one Cr, it has 4 N at 2.17 Å and 2 Si at 2.68 Å, where Mg had 4 N at 2.19 Å and 2 Si at 2.67 Å. At a charge of −1, with three unpaired electrons and 92% of the atoms' spin on one Cr, it has 4 N at 2.20 Å and 2 Si at 2.64 Å, where Mg had 4 N at 2.19 Å and 2 Si at 2.67 Å.", "In HSE06 some of the charge is in a band at a charge of +4, so that state is left out.", "At a charge of +3, HSE06 leaves a force of 0.9 eV/Å, net of any in the perfect cell, on an atom, so that state might gain up to some tenths of an eV by relaxing.", "Where Cr has a partly filled d or f shell, its levels are less sure, since its structures and spins come from semilocal functionals, and a hybrid too can misplace such a shell. That near the valence-band top, and at so high a charge, (+3/+1) may not lie in the gap at all, given the error of the correction for the cell's size.", "In r²SCAN another spin lay about as low at a charge of −1. The hybrid may not have been run with that spin, so such a charge may be more stable than it seems here.", "The level (0/−1) lies so near the conduction-band bottom that the charge −1 may not be stable. HSE06 often makes so wide a gap too narrow, by a few tenths of an eV or, in the widest, by over 2 eV, so levels may lie further from one edge or both than is given, and one just inside the true gap may be missed."]}, "run_times": {"this_property": ["Our DFT code, r²SCAN single point (15 atoms, 60 k-points): 8 s on 4 vCPUs (AMD EPYC).", "Our DFT code, HSE06 single point with band energies (15 atoms, 36 k-points, bands at 5 k-points): 34 s on 16 vCPUs (AMD EPYC).", "Our DFT code, r²SCAN single point with band energies (15 atoms, 126 k-points, bands at 4 k-points): 12 s on 4 vCPUs (AMD EPYC).", "Our DFT code, r²SCAN DFPT Γ-point phonons, permittivity and Born charges with their ground state (15 atoms, 60 k-points, further k-points of its own for the field's response): 26 s on 16 vCPUs (AMD EPYC).", "Our DFT code, r²SCAN DFPT Γ-point phonons with their ground state (15 atoms, 240 k-points): 39 s on 16 vCPUs (AMD EPYC).", "pydefect, finite-size charge corrections, 49 runs: 2 to 4 s each on 4 vCPUs, summing to 1.8 min.", "Its runs, timed or not, include those on the perfect crystal, and the semilocal search for the defect's structures."]}}